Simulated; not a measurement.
{"formula": "Mg3MnSe4", "space_group": "P2/c", "property": "electric field gradients and quadrupole couplings", "method": {"name": "r²SCAN", "program": "dft", "known_error": "In our tests on 74 crystals, none a known magnet or with a U, 83 quadrupole couplings lay typically 10% from the measured ones, but small ones can be far off, and in four salts with nearly degenerate d orbitals Fe's Mössbauer splittings were mostly 1.6 to 3 times too large."}, "notes": ["The gradients are for atoms at rest. Vzz is the tensor's principal value of largest size. A coupling is the size of eQVzz/h, for the isotope's tabulated quadrupole moment Q (Stone, IAEA, INDC(NDS)-0833, 2021). A site's number counts its element's sites in the structure's order.", "The gradients are those of the magnetic state, whose order, uneven filling of the orbitals or slight distortion can give a site a gradient or an asymmetry that the structure's symmetry forbids. Where it makes a site's atoms differ, the largest is given. An NQR line leaves out the hyperfine field of that order, which would split it.", "The remaining notes are on the crystal's structure and ground state.", "r²SCAN can choose the wrong magnetic order, or give one to a crystal that really has none."], "caution": "The crystal's structure or ground state is in some doubt; see the notes after the results.", "structure": {"cell": {"a": 6.693, "b": 7.734, "c": 6.694, "beta": 109.42}, "sites": [["Mg", "2e", 0, 0.1248, 0.25], ["Mg", "2e", 0, 0.6254, 0.25], ["Mg", "2f", 0.5, 0.3747, 0.25], ["Mn", "2f", 0.5, 0.8747, 0.25], ["Se", "4g", 0.2504, 0.3746, 0.5005], ["Se", "4g", 0.2512, 0.1243, 0.9999]], "relaxed_in": "r²SCAN", "starting_structure": "a calculated one from the Alexandria database"}, "values": {"sites": {"Mg1": {"Vzz_1e21_V_per_m2": 0.006, "asymmetry": 0.35, "isotope": "25Mg", "quadrupole_coupling_size_MHz": 0.026, "highest_NQR_line_MHz": 0.008}, "Mg2": {"Vzz_1e21_V_per_m2": -0.012, "asymmetry": 0.05, "isotope": "25Mg", "quadrupole_coupling_size_MHz": 0.056, "highest_NQR_line_MHz": 0.017}, "Mg3": {"Vzz_1e21_V_per_m2": -0.025, "asymmetry": 0.24, "isotope": "25Mg", "quadrupole_coupling_size_MHz": 0.12, "highest_NQR_line_MHz": 0.036}, "Mn": {"Vzz_1e21_V_per_m2": -0.075, "asymmetry": 0.03, "Vzz_axis": "towards a neighbouring Se", "isotope": "55Mn", "quadrupole_coupling_size_MHz": 0.596, "highest_NQR_line_MHz": 0.179}, "Se1": {"Vzz_1e21_V_per_m2": 1.7, "asymmetry": 0.03}, "Se2": {"Vzz_1e21_V_per_m2": -1.67, "asymmetry": 0.06}}}, "ground_state": {"method": "r²SCAN", "program": "dft", "energy_above_hull_meV_per_atom": 25, "magnetic_order": "antiferromagnetic"}, "notes_on_the_results": {"notes": ["By Löwdin's projections, Mn's d orbitals hold 5.34 electrons, and dxy + dx²−y² − (dxz + dyz)/2 − dz² is 0.00, with z along the axis of Vzz. These counts move charge from anions to cations, so they compare only between sites with like neighbours, and to about 0.03 electron. A positive imbalance makes Vzz more positive, but uneven p orbitals, which aren't counted, often outweigh it.", "The remaining notes are on the crystal's structure and ground state.", "Another structure of this formula, one built by analogy with a form of Cd₃MnSe₄, in space group Pmn2_1, lies 17 meV per atom below the crystal.", "Without a U, the gap in r²SCAN of a compound with moments on an open d shell can be several times too narrow."]}, "run_times": {"this_property": ["r²SCAN single point with electric field gradients (32 atoms, 63 k-points, spin-polarised): 66 s on 16 vCPUs (Intel Xeon).", "r²SCAN single point (32 atoms, 63 k-points, spin-polarised): 1.7 min on 16 vCPUs (Intel Xeon).", "Together these used 45 vCPU-minutes."]}}